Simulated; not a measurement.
{"formula": "Li4SnSe4", "space_group": "Pnma", "property": "effective masses", "method": {"name": "r²SCAN without spin–orbit coupling or phonons, as the bare bands' conductivity masses, averaged over each edge's carriers at 300 K", "program": "The DFT code and BoltzTraP2 26.3.1", "known_error": "In our tests against HSE06 with spin–orbit coupling, r²SCAN's mean masses were 8% off for the electrons of 12 semiconductors and 13% off for the holes of nine, which were mostly too light."}, "notes": ["A carrier's mass is the harmonic mean over directions.", "The distance to the next band is the least at one k-point, among the states within 0.1 eV of the edge.", "Spin–orbit coupling on its heavy atoms can change the masses markedly.", "Coordinates of k are in the reciprocal axes of the conventional cell.", "The remaining notes are on the crystal's structure and ground state.", "The gap in r²SCAN is typically 20 to 30% too narrow, by our tests."], "caution": "The crystal's structure or ground state is in some doubt; see the notes after the results.", "structure": {"cell": {"a": 14.972, "b": 8.291, "c": 6.67}, "sites": [["Li", "4a", 0, 0, 0], ["Li", "4c", 0.0879, 0.25, 0.3782], ["Li", "8d", 0.1767, 0.5043, 0.8218], ["Sn", "4c", 0.4081, 0.25, 0.857], ["Se", "4c", 0.0692, 0.25, 0.7697], ["Se", "4c", 0.4174, 0.25, 0.2357], ["Se", "8d", 0.1607, 0.0027, 0.2141]], "relaxed_in": "r²SCAN", "starting_structure": "a measured one from the Crystallography Open Database"}, "values": {"electron_mass_mₑ": 0.86, "electron_masses_by_direction_mₑ": {"along b": 0.4, "along c": 1.6, "along a": 2.5}, "electron_density_of_states_mass_mₑ": 1.6, "effective_density_of_conduction_states_at_300_K_per_cm3": 4.9e+19, "conduction_bottom_at": "near k = (0, 0, 0.33)", "distance_to_the_next_conduction_band_eV": 0.0, "hole_mass_mₑ": 0.98, "hole_masses_by_direction_mₑ": {"along c": 0.47, "along b": 2.0, "along a": 2.3}, "hole_density_of_states_mass_mₑ": 1.3, "effective_density_of_valence_states_at_300_K_per_cm3": 3.7e+19, "valence_top_at": "Γ", "distance_to_the_next_valence_band_eV": 0.0}, "ground_state": {"method": "r²SCAN", "program": "dft", "energy_above_hull_meV_per_atom": 0, "magnetic_order": "none"}, "notes_on_the_results": {"notes": ["The remaining notes are on the crystal's structure and ground state.", "Learned potentials relaxed some other structures of this formula and put them higher, and DFT didn't calculate them, so one may still be lower."]}, "run_times": {"this_property": ["r²SCAN single point with band energies, 6 runs (36 atoms, 12 k-points): from 15 s (bands at 22 k-points) to 92 s (bands at 320 k-points) on 16 vCPUs (AMD EPYC), summing to 6.8 min.", "r²SCAN single point with band energies (36 atoms, 12 k-points, bands at 1 k-point): 11 s on 4 vCPUs (AMD EPYC).", "BoltzTraP2, band interpolation and Boltzmann transport (36 atoms, 10 bands, 599 irreducible k-points): 8 s on 4 vCPUs (Intel Xeon).", "Together these used 1.8 vCPU-hours."]}}